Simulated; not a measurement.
{"formula": "MnSeO3", "space_group": "P2_1/c", "property": "effective masses", "method": {"name": "r²SCAN+U without spin–orbit coupling or phonons, as the bare bands' conductivity masses, averaged over each edge's carriers at 300 K", "program": "The DFT code and BoltzTraP2 26.3.1"}, "notes": ["A carrier's mass is the harmonic mean over directions.", "The distance to the next band is the least at one k-point, among the states within 0.1 eV of the edge.", "The moments are held in their order, which a real crystal may have lost at 300 K. Another order, even of nearly the same energy, can halve or double a heavy mass.", "Values are capped at 50 mₑ. A heavier mass is only rough, and the interpolation's noise can make it far too light.", "These masses can depend strongly on the U, and with the same U two codes differed by a quarter in one of our tests. Real carriers in such a crystal may hop as small polarons, which are left out.", "Coordinates of k are in the reciprocal axes of the conventional cell.", "The remaining notes are on the crystal's structure and ground state.", "A real form can lie above another if it is made at high pressure or temperature. DFT can also misrank two forms, as r²SCAN puts rutile above anatase, and hcp Co above bcc.", "In our tests on oxides, the gap in r²SCAN with a U missed measured ones by 0.5 eV on average, and was about as often too wide as too narrow.", "r²SCAN+U can choose the wrong magnetic order, or give one to a crystal that really has none."], "caution": "Some of these results are doubtful; see the notes after them.", "structure": {"cell": {"a": 5.269, "b": 8.353, "c": 13.798, "beta": 98.89}, "sites": [["Mn", "4e", 0.0298, 0.2343, 0.2508], ["Mn", "4e", 0.4193, 0.0767, 0.6021], ["Se", "4e", 0.1331, 0.7177, 0.5034], ["Se", "4e", 0.4854, 0.5376, 0.3144], ["O", "4e", 0.0136, 0.2403, 0.8986], ["O", "4e", 0.1157, 0.2474, 0.091], ["O", "4e", 0.2291, 0.0446, 0.7406], ["O", "4e", 0.3087, 0.6082, 0.0016], ["O", "4e", 0.3302, 0.0633, 0.2756], ["O", "4e", 0.3567, 0.7244, 0.322]], "relaxed_in": "r²SCAN+U (U = 1.7 eV on Mn)", "starting_structure": "a measured one from the Crystallography Open Database"}, "values": {"electron_mass_mₑ": 4.3, "electron_masses_by_direction_mₑ": {"at 23° from [10−1]": 3.4, "along b": 4.1, "at 26° from [101]": 6.3}, "electron_density_of_states_mass_mₑ": 3.3, "effective_density_of_conduction_states_at_300_K_per_cm3": 1.5e+20, "conduction_bottom_at": "zone-boundary point k = (0.5, 0, 0)", "distance_to_the_next_conduction_band_of_its_spin_eV": 0.04, "hole_mass_mₑ": 22, "hole_masses_by_direction_mₑ": {"at 3° from a": 10, "along b": 43, "at 3° from the normal to the ab plane": "over 50"}, "hole_density_of_states_mass_mₑ": 14, "effective_density_of_valence_states_at_300_K_per_cm3": 1.3e+21, "valence_top_at": "Γ", "distance_to_the_next_valence_band_of_its_spin_eV": 0.0}, "ground_state": {"method": "r²SCAN+U", "program": "dft", "energy_above_hull_meV_per_atom": 6, "magnetic_order": "antiferromagnetic"}, "notes_on_the_results": {"notes": ["Holes, whose edge lies at Γ: 9.96 mₑ at 3° from a, 43.3 along b and 71 at 3° from the normal to the ab plane, with a harmonic mean of 21.8. Their density-of-states mass, with all bands and valleys, is 13.8 mₑ. At the edge's own wavevector, the next band of its spin lies 0.05 eV lower. Among the states within 0.1 eV of the edge, that vertical distance falls to zero.", "The remaining notes are on the crystal's structure and ground state.", "The crystal lies 6 meV per atom above another structure of this formula, a measured one (COD 7008301) in space group P2_1/c too but with its atoms arranged differently."], "on_the_method": {"known_error": "We have no test on magnets or on bands as narrow as its electrons' and holes', whose masses depend strongly on the functional and the U, and whose real carriers often hop as small polarons."}}, "run_times": {"this_property": ["r²SCAN+U single point with band energies, 7 runs (40 atoms, 72 k-points, spin-polarised): from 89 s (bands at 7 k-points) to 7.5 min (bands at 219 k-points) on 16 vCPUs (AMD EPYC), summing to 35 min.", "BoltzTraP2, band interpolation and Boltzmann transport (40 atoms, 24 bands, 219 irreducible k-points): 9 s on 4 vCPUs (AMD EPYC).", "Together these used 9.4 vCPU-hours."]}}